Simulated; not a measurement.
{"formula": "BaS3", "space_group": "P-42_1m", "property": "electronic permittivity and Born charges", "method": {"name": "HSE06 perturbation theory, with the ions held, on the structure from r²SCAN+rVV10", "program": "dft", "known_error": "In our tests of HSE06 on 19 crystals without moments, the electronic permittivity was typically 2% from the measured one, and at worst 35% too low."}, "notes": ["The indices and the reflectance, at normal incidence, hold well below the gap and above the vibrations, and the polarisability is by Clausius and Mossotti's relation. A single permittivity is a mean over directions, and the single index and the reflectance follow from the mean electronic permittivity. The principal indices are listed lowest first, and the birefringence is their spread.", "Tensors have x along a and y in the plane of a and b, and a Born tensor is that of the atom at its site's listed position, with a row for each direction of the field. An element's sites are numbered in the structure's order.", "The structure's stability wasn't tested in HSE06.", "The remaining notes are on the crystal's structure and ground state.", "The gap in r²SCAN+rVV10 is typically 20 to 30% too narrow, by our tests."], "caution": "The crystal's structure or ground state is in some doubt; see the notes after the results.", "values": {"electronic_permittivity": 5.3, "refractive_index": 2.3, "principal_refractive_indices": [2.205, 2.35, 2.35], "birefringence": 0.145, "reflectance_below_the_gap": 0.156, "electronic_polarisability_Å3_per_formula_unit": 13.8, "electronic_permittivity_tensor": [[5.52, 0, 0], [0, 5.52, 0], [0, 0, 4.86]], "born_charges_e": [{"site": "Ba", "mean": 2.95, "tensor": [[2.96, 0.41, 0], [-0.41, 2.96, 0], [0, 0, 2.94]]}, {"site": "S1", "mean": 0.01, "tensor": [[-0.12, 0.95, 0], [0.95, -0.12, 0], [0, 0, 0.26]]}, {"site": "S2", "mean": -1.48, "tensor": [[-1.42, 0.12, -0.25], [0.12, -1.42, -0.25], [0, 0, -1.6]]}]}, "structure": {"cell": {"a": 6.874, "c": 4.16}, "sites": [["Ba", "2a", 0, 0, 0], ["S", "2c", 0, 0.5, 0.207], ["S", "4e", 0.1798, 0.6798, 0.4774]], "relaxed_in": "r²SCAN+rVV10", "starting_structure": "a calculated one from the Materials Project"}, "ground_state": {"method": "r²SCAN+rVV10", "program": "dft", "energy_above_hull_meV_per_atom": 0, "magnetic_order": "none"}, "notes_on_the_results": {"notes": ["The remaining notes are on the crystal's structure and ground state.", "Learned potentials relaxed some other structures of this formula and put them higher, and DFT didn't calculate them, so one may still be lower."]}, "run_times": {"this_property": ["HSE06 single point (8 atoms, 24 k-points): 13 s on 16 vCPUs (AMD EPYC).", "HSE06 DFPT permittivity and Born charges with their ground state (8 atoms, 24 k-points, 96-point k-mesh for the field's response in a reduced basis, 12-point k-mesh for the exact exchange in that response): 12 min on 16 vCPUs (Intel Xeon).", "Together these used 3.3 vCPU-hours."]}}